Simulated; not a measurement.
{"formula": "Mg2Rh3In2", "space_group": "R-3m", "property": "Bader charges", "method": {"name": "r²SCAN, with Bader's analysis of the density", "program": "our DFT code", "known_error": "In our tests on over 100 crystals, our DFT code's and VASP's mean charges of an element differed by 0.01 e in the median, and by about 0.3 e at most, in perchlorates, where our DFT code's match a calculation with all the electrons."}, "notes": ["Sites are numbered by element in the order of the structure's list, and are given only where an element's atoms differ by 0.05 e or more.", "A Bader charge is not an oxidation state: in a salt it's usually smaller, and in an alloy it also counts how the atoms share the space.", "Our own script averages the atoms' charges, and gives any maximum of the density on a bond between two like atoms of a non-metal or metalloid to those atoms.", "Electrons between the atoms, as in an electride, count as an atom's unless the density has a maximum there."], "structure": {"cell": {"a": 4.52, "c": 20.892}, "sites": [["Mg", "6c", 0, 0, 0.1288], ["Rh", "3a", 0, 0, 0], ["Rh", "6c", 0, 0, 0.2561], ["In", "6c", 0, 0, 0.3866]], "relaxed_in": "r²SCAN", "starting_structure": "a calculated one from the Alexandria database"}, "values": {"mean_charges_e": {"Mg": 1.53, "Rh": -1.31, "In": 0.43}, "charges_of_unlike_sites_e": {"Rh1": -0.77, "Rh2": -1.57}, "mean_basin_volumes_Å3": {"Mg": 6.6, "Rh": 24.4, "In": 18.3}}, "ground_state": {"method": "r²SCAN", "program": "our DFT code", "energy_above_hull_meV_per_atom": 107, "magnetic_order": "none"}, "run_times": {"this_property": ["Our DFT code, r²SCAN single point with Bader charges (7 atoms, 864 k-points): 26 s on 4 vCPUs (Intel Xeon)."]}}